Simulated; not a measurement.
{"formula": "LaYAg", "space_group": "I4mm", "property": "orbital make-up of the electronic states", "method": {"name": "r²SCAN, with Löwdin's projections of the states", "program": "our DFT code", "known_error": "In our tests on 61 crystals, our DFT code and VASP agreed within 0.05 eV on a centre and 1 point on a share nine times in ten, but another choice of orbitals often changes a share by 10 to 60% of itself, and typically moves a centre by 0.1 eV, or by 0.3 for an early metal's d and 0.7 for a metal's p."}, "notes": ["Our DFT code projects the states on free atoms' orbitals, made orthogonal by Löwdin's method, and our own script averages over energy, so counts and shares are approximate.", "A shell's centre is the mean energy of the middle 80% of its filled states, over all its element's atoms, and its marks are the means around their 10% and 90% points. Its count includes its share of the bonds, so a formally empty shell has one too.", "Energies are from the Fermi level, and states are counted down to −12 eV, or −17 for La 5d and Y 4d. A shell may have gaps between its marks, so its centre is a mean and needn't be a level. Weight in a distant band can pull a mark far out, and the centre too.", "Densities of states are of both spins, and are converged to about 5%, except beside narrow peaks and in dips. Those at the Fermi level are averaged over about 0.1 eV, so beside a steep edge they take in its tail.", "The rest of the states lies in shells that aren't named, such as most elements' outer s, or in no orbital, as between the atoms. Most metals' empty p shells aren't projected on, so their neighbours' counts and shares take in part of that weight.", "The d shells of La and Y are wide enough to take in part of the neighbours' states, so their weight in the filled states and at the Fermi level can be too high.", "The f shell of La is empty in the free atom, so its count is mixed in from other states, and its weight in the filled states and at the Fermi level depends much on the projection.", "The remaining notes are on the crystal's structure and ground state.", "r²SCAN can give a metal moments that are too large, or that the real one lacks, and can choose the wrong order."], "structure": {"cell": {"a": 3.714, "c": 12.732}, "sites": [["La", "2a", 0, 0, 0], ["Y", "2a", 0, 0, 0.2924], ["Ag", "2a", 0, 0, 0.666]], "relaxed_in": "r²SCAN", "starting_structure": "a calculated one from the Alexandria database"}, "values": {"filled_shells": {"La 5d": {"electrons_per_atom": 2.4, "centre_eV": -1.18, "lower_mark_eV": -3.6, "upper_mark_eV": -0.2}, "La 4f": {"electrons_per_atom": 0.1, "centre_eV": -0.83, "lower_mark_eV": -3.7, "upper_mark_eV": -0.1}, "Y 4d": {"electrons_per_atom": 2.0, "centre_eV": -1.24, "lower_mark_eV": -4.2, "upper_mark_eV": -0.2}, "Ag 4d": {"electrons_per_atom": 9.7, "centre_eV": -5.11, "lower_mark_eV": -5.4, "upper_mark_eV": -4.8}}, "states_at_the_fermi_level_per_eV_per_atom": 0.83, "mean_states_per_eV_per_atom_in_ranges_from_the_fermi_level": {"−1.5 to 0 eV": 0.87, "−0.3 to 0 eV": 0.98, "0 to 0.3 eV": 0.85, "0 to 1.5 eV": 1.19}, "shares_at_the_fermi_level_percent": {"La 5d": 39, "Y 4d": 34, "La 4f": 4, "Ag 4d": 2, "the rest": 21}, "states_at_the_fermi_level_per_eV_per_atom_of_its_element": {"La 5d": 0.98, "La 4f": 0.1, "Y 4d": 0.84, "Ag 4d": 0.053}}, "ground_state": {"method": "r²SCAN", "program": "our DFT code", "energy_above_hull_meV_per_atom": 40, "magnetic_order": "ferromagnetic"}, "notes_on_the_results": {"notes": ["Within 1.5 eV of the Fermi level the density of states, per eV and atom and averaged over about 0.1 eV, is highest (2.02) at +1.45 eV. Within 1.5 eV of the Fermi level it is lowest (0.49) at −1.40 eV."]}, "run_times": {"this_property": ["Our DFT code, r²SCAN single point with density of states, 2 runs (3 atoms, 10×10×10 k-mesh, 18×18×18 k-mesh for the density of states, spin-polarised): 57 to 91 s each on 16 vCPUs (Intel Xeon)."]}}